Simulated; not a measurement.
{"material": "amorphous SiO₂/largely crystalline HfO₂ with an oxide layer of 75% B and 25% Sn", "family": "dipole layers between amorphous silica and largely crystalline hafnia", "design": {"dopant": "Sn", "codopant": "B", "share": 75}, "added_cations_1e14_per_cm2": {"B": 5.44, "Sn": 1.81}, "method": "Learned potentials made this structure. NEP89 quenched the two films, and PET-MAD relaxed them, and then, with every mass set to 25 u, melted the middle of the stack at 5000 K, held it at 3200 K for 4.5 ps, cooled it to 1400 K in 9 ps and then to 100 K, and relaxed it. r²SCAN at 500 eV (PAW, Γ point, dipole correction) then relaxed it for up to 12 steps, towards 0.12 eV/Å. Atoms tagged 0 stayed where the potentials put them, and those tagged 2 moved as one body. The undoped stacks' and crystalline oxides' values were calculated beforehand in the DFT code, with the same PAW files. A threshold shift is the vacuum step of a blank, which is the same stack with a layer of HfO₂, less this stack's.", "check_against_measurements": "This method missed its check: for six elements, differences between mean shifts were 0.32 V off, where 0.25 was allowed and predicting no change gives 0.44. That supports a large change's direction, and not its size. The other quantities are unchecked. No measured shift was compared for B. No measured shift was compared for Sn.", "limits": "There is no silicon channel, gate metal or fixed charge, and the layer was put at the interface by hand. The potentials have no explicit long-range electrostatics. PET-MAD's energies favour large dipoles more than r²SCAN's do, so it probably exaggerates differences between layers. The slab's free faces can set its gap. The melt's height is fixed by an assumed volume for each oxide, which the added thickness mostly repeats.", "note": "This is one small glass. Its step scatters from glass to glass by 0.6 to 1.2 V, depending on the layer, so only the mean of many is a prediction. A state's shares are as the DFT code divides it among the atoms, and another division would give other shares.", "zero_of_the_shifts": "The blank only adds HfO₂ to HfO₂, which should shift nothing, yet its vacuum step lies 0.26 ± 0.05 V from that of the stack with no layer, for an unknown cause. So the zero of these shifts is unsure by about that much, and those from the blank were mostly more negative than the measured ones. This layer's mean shift is negative from the blank and positive from the stack with no layer, so the calculation doesn't show which way it moves a threshold.", "threshold_shift_of_all_cells_V": {"mean": -0.013, "standard_error": 0.08, "cells": 111, "mean_from_the_stack_with_no_layer": 0.24}, "r2SCAN": {"vacuum_step_hafnia_less_silica_eV": -2.046, "slab_gap_eV": 4.1, "highest_filled_state_shares": {"Si": 0.01, "O": 0.95, "Hf": 0.02, "B": 0.02, "Sn": 0.0}, "lowest_empty_state_shares": {"Si": 0.02, "O": 0.55, "Hf": 0.14, "B": 0.01, "Sn": 0.27}, "threshold_shift_V": 0.262, "largest_force_left_eV_per_angstrom": 0.088, "dopants": {"B": {"effective_coordination_number": 3.08, "oxygen_bond_angstrom": 1.388, "share_of_its_oxygens_on_Si": 0.06, "share_of_its_oxygens_on_Hf": 0.94}, "Sn": {"effective_coordination_number": 4.86, "oxygen_bond_angstrom": 2.009, "share_of_its_oxygens_on_Si": 0.1, "share_of_its_oxygens_on_Hf": 0.9}}, "Si_O_Si_bridges": 44, "oxygens_on_one_Si": 8, "O_O_bonds": 0}, "structure_from_the_learned_potentials": {"cell_angstrom": [10.5, 10.5, 29.0], "elements": "Si Si Si O O Si O Si O O O O O Si O Si O Si O O O Si O O Si O O O O O Si Si Si O Si Si O Si O O O O Si O Si O O O O O Si Si O O O Si Si O O O Si O O Si O O O O O O O O O O Hf O Hf Hf Hf O O Hf O O O O O O Hf Hf O Hf Hf O O Hf Hf O O Hf Hf Hf O O O Hf O Hf O Hf Hf O O O O O Hf O O Hf O O O O O O O O O O Hf O O O O O Hf O O Hf O O O Hf O B O B O B O Sn B B B O O O O Sn O O O O O", "tags": "011111111000010101011101111100100011001111100111110000000001000010010111211122221121122112212122121221212111221211121122111121211211222121222221111111111111111111111", "positions_angstrom": [[6.223, 4.49, 6.607], [6.02, 4.414, 9.599], [8.143, 2.662, 10.52], [3.115, 1.954, 12.46], [10.069, 7.568, 13.872], [1.299, 4.788, 11.338], [0.978, 4.744, 9.715], [0.64, 7.318, 12.684], [0.508, 5.739, 12.393], [4.187, 0.811, 5.957], [7.568, 8.087, 6.058], [6.368, 3.982, 8.135], [7.666, 4.291, 5.859], [5.815, 8.053, 14.044], [9.73, 7.758, 7.54], [4.29, 0.966, 12.086], [4.166, 2.169, 8.151], [6.991, 2.256, 13.117], [9.373, 4.705, 7.794], [9.436, 10.049, 14.503], [3.934, 10.098, 12.914], [3.338, 8.639, 12.577], [4.89, 8.663, 6.412], [2.016, 7.995, 13.286], [7.606, 9.19, 11.848], [6.955, 5.677, 9.917], [7.502, 7.806, 11.022], [6.889, 10.224, 10.826], [3.679, 10.112, 8.25], [10.27, 10.38, 7.267], [7.444, 0.102, 9.351], [9.988, 9.17, 8.281], [6.169, 7.696, 6.867], [6.127, 0.39, 8.432], [6.445, 7.188, 9.976], [3.671, 6.09, 10.206], [9.416, 6.224, 5.51], [9.2, 7.764, 6.005], [9.093, 4.599, 14.996], [2.821, 5.424, 11.424], [4.522, 7.653, 13.156], [0.53, 7.877, 11.136], [1.729, 8.208, 10.066], [8.571, 9.499, 8.958], [10.389, 3.931, 8.806], [4.905, 7.124, 10.527], [8.27, 1.466, 9.452], [9.354, 3.577, 10.026], [2.559, 6.964, 9.368], [9.098, 9.715, 12.147], [9.216, 4.729, 6.164], [3.746, 9.859, 6.63], [6.428, 7.874, 8.491], [5.076, 3.48, 6.002], [2.205, 9.547, 6.09], [0.645, 10.102, 5.934], [0.906, 2.618, 6.264], [0.977, 9.071, 8.901], [0.717, 1.18, 5.462], [4.443, 4.804, 9.579], [3.995, 2.358, 6.531], [5.842, 6.102, 6.569], [2.51, 2.918, 6.139], [4.596, 0.791, 8.913], [4.342, 0.827, 10.473], [0.59, 2.769, 7.884], [10.373, 3.712, 5.588], [2.895, 8.845, 11.015], [10.183, 8.895, 5.239], [6.79, 9.022, 13.208], [6.597, 3.23, 10.517], [6.699, 6.763, 14.649], [9.772, 4.775, 21.939], [7.389, 0.658, 17.15], [4.481, 5.037, 17.876], [7.737, 5.989, 16.959], [1.024, 0.64, 22.232], [6.272, 8.548, 23.329], [2.768, 3.302, 23.331], [6.272, 10.022, 21.94], [2.819, 6.125, 18.568], [5.884, 2.773, 19.806], [6.272, 2.05, 21.746], [0.973, 0.982, 20.034], [4.518, 1.221, 20.17], [4.52, 2.005, 23.704], [1.022, 2.01, 23.704], [8.193, 0.677, 20.106], [7.076, 4.744, 15.232], [9.772, 3.304, 23.331], [2.774, 10.025, 21.946], [9.886, 2.399, 19.587], [6.269, 3.301, 23.331], [1.837, 9.129, 18.837], [1.022, 7.258, 23.705], [9.775, 8.553, 23.333], [1.428, 2.101, 13.359], [2.772, 2.052, 21.746], [8.603, 8.816, 16.707], [4.522, 0.638, 22.231], [4.52, 5.887, 22.225], [8.798, 1.072, 15.661], [6.275, 7.299, 21.742], [6.12, 4.824, 19.086], [8.018, 2.006, 23.702], [1.212, 0.145, 17.862], [9.754, 4.135, 18.189], [2.744, 2.221, 19.631], [8.023, 7.255, 23.698], [1.021, 5.892, 22.228], [8.349, 9.857, 18.695], [1.018, 4.452, 23.758], [5.33, 4.714, 16.192], [1.151, 3.545, 19.524], [0.601, 6.56, 19.949], [4.521, 4.446, 23.752], [0.983, 5.231, 17.953], [7.984, 3.236, 19.771], [9.778, 2.054, 21.748], [2.773, 8.551, 23.331], [5.259, 7.051, 17.826], [7.604, 2.892, 16.464], [6.589, 8.748, 18.575], [5.812, 2.248, 17.926], [8.02, 4.448, 23.754], [4.067, 3.742, 19.515], [9.774, 10.025, 21.944], [0.961, 9.764, 16.147], [8.58, 6.261, 20.083], [6.271, 4.772, 21.939], [2.546, 7.665, 19.721], [9.805, 0.962, 17.945], [4.524, 7.253, 23.698], [2.771, 7.302, 21.744], [9.783, 7.304, 21.745], [10.168, 2.438, 14.932], [8.021, 5.887, 22.227], [6.654, 3.743, 13.611], [2.769, 4.774, 21.943], [8.022, 0.637, 22.231], [4.524, 9.695, 23.756], [8.021, 9.697, 23.757], [1.024, 9.7, 23.761], [6.834, 7.766, 16.616], [8.264, 2.234, 12.072], [5.414, 8.022, 18.82], [5.559, 8.771, 15.472], [6.882, 1.961, 17.179], [9.453, 8.434, 19.519], [9.839, 10.23, 13.181], [7.481, 1.318, 14.326], [10.305, 8.254, 15.7], [9.725, 7.216, 20.185], [2.031, 3.691, 15.929], [10.091, 3.798, 15.265], [0.402, 6.811, 16.942], [4.492, 8.194, 19.763], [2.6, 1.454, 17.824], [0.474, 0.416, 12.932], [8.036, 4.98, 18.652], [2.4, 2.873, 14.977], [0.961, 3.365, 11.986], [0.732, 4.268, 15.955], [2.667, 4.213, 17.036], [5.692, 1.523, 12.562]]}, "structure_after_r2SCAN": {"cell_angstrom": [10.5, 10.5, 29.0], "elements": "Si Si Si O O Si O Si O O O O O Si O Si O Si O O O Si O O Si O O O O O Si Si Si O Si Si O Si O O O O Si O Si O O O O O Si Si O O O Si Si O O O Si O O Si O O O O O O O O O O Hf O Hf Hf Hf O O Hf O O O O O O Hf Hf O Hf Hf O O Hf Hf O O Hf Hf Hf O O O Hf O Hf O Hf Hf O O O O O Hf O O Hf O O O O O O O O O O Hf O O O O O Hf O O Hf O O O Hf O B O B O B O Sn B B B O O O O Sn O O O O O", "tags": "011111111000010101011101111100100011001111100111110000000001000010010111211122221121122112212122121221212111221211121122111121211211222121222221111111111111111111111", "positions_angstrom": [[6.223, 4.49, 6.607], [6.015, 4.424, 9.594], [8.134, 2.683, 10.545], [3.045, 1.954, 12.498], [10.126, 7.74, 13.911], [1.271, 4.867, 11.35], [0.951, 4.784, 9.727], [0.672, 7.412, 12.72], [0.526, 5.828, 12.442], [4.187, 0.811, 5.957], [7.568, 8.087, 6.058], [6.368, 3.982, 8.135], [7.666, 4.291, 5.859], [5.813, 8.201, 13.995], [9.73, 7.758, 7.54], [4.272, 1.039, 12.085], [4.166, 2.169, 8.151], [6.943, 2.371, 13.168], [9.373, 4.705, 7.794], [9.337, 10.175, 14.435], [3.987, 10.145, 12.889], [3.373, 8.698, 12.541], [4.89, 8.663, 6.412], [2.066, 8.074, 13.291], [7.622, 9.236, 11.802], [6.951, 5.684, 9.923], [7.503, 7.831, 11.017], [6.866, 10.254, 10.806], [3.679, 10.112, 8.25], [10.27, 10.38, 7.267], [7.451, 0.12, 9.339], [9.988, 9.17, 8.281], [6.169, 7.696, 6.867], [6.127, 0.39, 8.432], [6.446, 7.197, 9.973], [3.673, 6.107, 10.208], [9.416, 6.224, 5.51], [9.2, 7.764, 6.005], [9.033, 4.761, 15.024], [2.81, 5.461, 11.43], [4.561, 7.71, 13.106], [0.561, 7.938, 11.163], [1.742, 8.236, 10.067], [8.571, 9.499, 8.958], [10.389, 3.931, 8.806], [4.908, 7.137, 10.526], [8.276, 1.476, 9.488], [9.356, 3.58, 10.037], [2.559, 6.983, 9.376], [9.116, 9.781, 12.076], [9.216, 4.729, 6.164], [3.746, 9.859, 6.63], [6.428, 7.874, 8.491], [5.076, 3.48, 6.002], [2.205, 9.547, 6.09], [0.645, 10.102, 5.934], [0.906, 2.618, 6.264], [0.977, 9.071, 8.901], [0.717, 1.18, 5.462], [4.439, 4.818, 9.584], [3.995, 2.358, 6.531], [5.842, 6.102, 6.569], [2.51, 2.918, 6.139], [4.596, 0.791, 8.913], [4.334, 0.886, 10.475], [0.59, 2.769, 7.884], [10.373, 3.712, 5.588], [2.918, 8.894, 10.988], [10.183, 8.895, 5.239], [6.829, 9.129, 13.176], [6.586, 3.242, 10.514], [6.693, 6.978, 14.693], [9.573, 5.531, 22.032], [7.145, 0.945, 17.201], [4.311, 5.498, 17.816], [7.639, 6.394, 16.998], [0.824, 1.396, 22.325], [6.073, 9.304, 23.422], [2.569, 4.057, 23.425], [6.073, 10.778, 22.033], [2.555, 6.547, 18.478], [5.74, 3.348, 19.839], [6.072, 2.805, 21.84], [0.767, 1.548, 20.15], [4.33, 1.817, 20.26], [4.321, 2.761, 23.798], [0.822, 2.766, 23.798], [7.891, 1.283, 20.174], [7.026, 4.945, 15.265], [9.572, 4.059, 23.425], [2.574, 10.781, 22.039], [9.659, 2.965, 19.629], [6.069, 4.056, 23.424], [2.052, 9.68, 18.952], [0.822, 8.014, 23.798], [9.576, 9.308, 23.426], [1.378, 2.209, 13.386], [2.573, 2.808, 21.839], [8.423, 9.307, 16.696], [4.322, 1.394, 22.324], [4.32, 6.642, 22.318], [8.686, 1.138, 15.732], [6.076, 8.054, 21.836], [5.94, 5.37, 19.113], [7.818, 2.761, 23.796], [0.959, 0.54, 18.115], [9.525, 4.645, 18.264], [2.564, 2.738, 19.676], [7.823, 8.011, 23.791], [0.822, 6.647, 22.322], [8.055, 10.392, 18.821], [0.818, 5.208, 23.851], [5.294, 5.01, 16.25], [0.98, 4.073, 19.499], [0.443, 7.23, 20.139], [4.321, 5.202, 23.846], [0.846, 5.538, 17.83], [7.818, 3.88, 19.928], [9.578, 2.81, 21.841], [2.573, 9.306, 23.424], [5.054, 7.49, 17.719], [7.529, 3.112, 16.432], [6.425, 9.039, 18.694], [5.784, 2.684, 18.023], [7.821, 5.203, 23.847], [3.888, 4.228, 19.422], [9.575, 10.78, 22.038], [0.574, 10.193, 16.388], [8.418, 6.972, 20.153], [6.072, 5.528, 22.032], [2.372, 8.038, 19.742], [9.544, 1.42, 18.099], [4.324, 8.009, 23.791], [2.571, 8.057, 21.838], [9.583, 8.06, 21.839], [10.025, 2.532, 14.973], [7.821, 6.643, 22.32], [6.636, 3.871, 13.679], [2.569, 5.53, 22.036], [7.822, 1.392, 22.325], [4.324, 10.451, 23.849], [7.821, 10.452, 23.85], [0.825, 10.456, 23.855], [6.708, 8.138, 16.617], [8.218, 2.305, 12.121], [5.279, 8.252, 18.87], [5.48, 9.009, 15.358], [6.765, 2.292, 17.203], [9.396, 9.109, 19.555], [9.802, 10.336, 13.122], [7.386, 1.422, 14.394], [10.132, 8.604, 15.694], [9.593, 7.902, 20.284], [1.935, 3.903, 15.935], [9.957, 3.881, 15.314], [0.192, 7.145, 16.908], [4.41, 8.13, 19.89], [2.239, 1.93, 17.891], [0.447, 0.514, 12.939], [7.884, 5.607, 18.797], [2.303, 3.1, 14.97], [0.92, 3.449, 12.008], [0.573, 4.314, 16.086], [2.589, 4.612, 16.917], [5.636, 1.676, 12.58]]}, "run_times": ["melt and quench of 2 cells with the learned potential PET-MAD, 64 runs (165 atoms): 3,891 to 7,274 s each on 4 vCPUs (AMD EPYC).", "r²SCAN relaxation, 127 runs (165 atoms): 132 to 909 s each on 16 vCPUs (AMD EPYC, Intel Xeon).", "HSE06 single point, 4 runs (165 atoms): 714 to 772 s each on 16 vCPUs (Intel Xeon)."]}